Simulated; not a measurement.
{"material": "amorphous W₇₉Si₂₁", "nominal_atomic_percent": {"Si": 21.0, "W": 79.0}, "how_its_cells_were_made": "The learned potential PET-MAD-S 1.6 cooled 6 melts of about 100 atoms (starting temperature 3200 to 3500 K) at 35 to 39 K/ps, with its pressure corrected to DFT's, to 45% of their starting temperature, and then to 300 K in a few ps. VASP, in r²SCAN at one k-point, without spin, then relaxed each glass's atoms and volume at 0 K. So fast a quench leaves more disorder than a real glass has, and the composition may really crystallise or unmix.", "cell": "Number 1 of 6. One cell's values scatter about the glass's.", "atoms_in_the_cell": {"Si": 21, "W": 79}, "structure": {"method": "A learned potential's quench, relaxed in r²SCAN by VASP.", "cubic_cell_side_angstrom": 11.572, "positions_angstrom": {"Si": [[8.02, 7.39, 8.24], [3.27, 2.36, 8.59], [2.93, 4.19, 4.3], [7.12, 6.34, 10.86], [7.43, 0.75, 7.75], [10.3, 8.8, 2.26], [6.54, 3.49, 0.36], [5.18, 9.65, 9.62], [7.46, 9.82, 1.35], [6.96, 3.85, 3.92], [3.44, 8.46, 1.81], [10.14, 1.23, 4.0], [4.31, 4.88, 0.5], [10.2, 4.37, 9.23], [0.41, 7.78, 10.31], [2.41, 4.38, 10.26], [3.99, 7.1, 6.76], [2.1, 11.04, 0.3], [11.34, 0.95, 8.65], [5.54, 5.25, 7.26], [1.43, 1.22, 1.93]], "W": [[6.36, 7.76, 6.09], [4.97, 4.89, 9.66], [8.91, 0.16, 0.33], [1.28, 7.87, 3.18], [8.27, 11.49, 3.1], [4.93, 0.37, 7.66], [7.11, 9.82, 7.94], [2.0, 0.2, 7.6], [7.49, 8.91, 10.5], [9.96, 9.31, 11.39], [9.01, 8.49, 6.16], [5.14, 5.61, 4.75], [10.36, 2.04, 10.61], [0.51, 4.64, 5.91], [3.81, 11.35, 5.29], [0.05, 4.43, 11.45], [2.93, 8.87, 10.64], [11.17, 1.87, 6.3], [10.82, 2.55, 1.59], [9.65, 6.66, 10.14], [3.48, 11.52, 9.86], [0.8, 5.21, 2.86], [5.02, 10.02, 0.48], [9.47, 4.89, 2.41], [3.06, 4.7, 7.21], [0.48, 6.06, 8.33], [11.0, 6.73, 1.0], [5.47, 10.44, 3.0], [5.65, 7.32, 8.81], [2.95, 6.77, 9.17], [3.99, 8.49, 4.53], [1.87, 9.53, 5.61], [2.15, 6.51, 5.19], [4.99, 2.97, 5.66], [6.4, 0.16, 10.13], [11.09, 11.25, 1.8], [8.36, 7.35, 1.36], [8.14, 2.61, 2.17], [9.8, 3.91, 4.8], [7.92, 1.88, 5.41], [5.9, 7.85, 2.8], [6.41, 0.95, 1.07], [1.61, 1.84, 10.69], [8.96, 11.12, 6.08], [10.11, 8.78, 8.64], [6.06, 2.76, 8.17], [4.99, 7.26, 0.11], [1.49, 8.87, 8.22], [2.14, 6.46, 0.4], [8.83, 4.51, 11.51], [6.58, 5.44, 1.87], [9.7, 5.95, 6.86], [2.3, 3.54, 1.4], [7.68, 4.93, 8.8], [9.2, 11.32, 9.23], [1.02, 0.3, 4.7], [7.54, 4.4, 6.24], [8.14, 8.98, 3.72], [0.95, 9.02, 0.91], [3.61, 6.06, 2.64], [10.44, 6.88, 4.05], [4.06, 9.47, 7.41], [0.04, 7.76, 6.18], [7.92, 6.27, 4.31], [6.4, 10.39, 5.44], [2.35, 2.35, 6.12], [4.46, 2.59, 10.9], [2.38, 10.51, 2.87], [3.21, 1.72, 3.64], [4.95, 3.37, 2.43], [9.2, 2.55, 7.84], [10.76, 10.0, 4.31], [0.74, 3.22, 8.42], [11.24, 10.59, 7.04], [0.44, 10.54, 10.07], [0.68, 2.79, 3.83], [3.83, 0.89, 1.2], [7.8, 2.35, 10.16], [5.92, 1.29, 3.8]]}}, "density": {"method": "The volume that VASP's r²SCAN gave after the learned potential's quench.", "known_error": "Against 31 measured amorphous metals it was 3% high on average, and its root-mean-square error in a change was 9%.", "g_per_cm3": 16.2}, "resistivity": {"method": "Calculated by the Kubo–Greenwood formula, in r²SCAN without spin, by our plane-wave PAW DFT code, at 500 eV on a shifted 3×3×3 mesh. The formula's delta function is broadened to a half-width of 0.1 eV at 1/e of its height. The conductivity is averaged over the axes. The structure is VASP's relaxed one, with no thermal motion, so the temperature enters only by the Fermi function. Spin–orbit coupling, localisation beyond the cell, and a real sample's impurities, voids and surfaces are left out.", "known_error": "It narrowly missed our bar on 93 measured amorphous metals with under 40% of Mn, Fe and Co. It was about 10% low on average, and the root-mean-square error of the logarithm was 26% (32% among films), against 53% for one constant. By a split made afterwards, the 71 that are based on transition metals give 21% against 28%, with 83% of clearly different pairs in the right order, where our bar is 85%. All ten that measure over 300 µΩ cm came out at 0.4 to 0.7 of that. Only one of the 93 held nitrogen, and none was a boride or phosphide of an early transition metal.", "at_300_k_microohm_cm": 164.0, "at_other_broadenings_microohm_cm": {"0.05 eV": 179.0, "0.2 eV": 163.0, "0.4 eV": 152.0}, "notes_on_the_results": {"cautions": ["Among the checked alloys that were calculated at 100 to 200 µΩ cm, one constant did as well as this method (22%), so a small difference from another such alloy may not be real."]}}, "density_of_states": {"method": "Our sums over the same levels, in r²SCAN without spin, by our plane-wave PAW DFT code, each broadened by exp(−x²/s²) with s = 0.15 eV, and counting both spins.", "known_error": "It wasn't checked against measurements. A measured Sommerfeld coefficient is larger than the bare one, by the electrons' coupling to vibrations and spins.", "at_the_fermi_level_per_ev_and_atom": 0.54}, "run_times": ["r²SCAN ground state and Kubo–Greenwood sums in our DFT code (100 atoms): 205 s on 16 vCPUs (AMD EPYC)."]}